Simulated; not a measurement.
{"series": "Capture at the levels of Si_Hf–H_i in monoclinic HfO₂", "what_changes": "the charge", "about": "These values are gathered from the members' own records, and the series may have further members that aren't given here. A pair of members is compared in the methods that have both. The methods disagree on it if two put it in opposite orders, each by more than any stated margin, and it's otherwise too close to tell if one is within that margin. Signs are counted likewise. A percentage is null where the mean size is within the margin. Agreement between methods doesn't show that they're right.", "quantities": [{"quantity": "the level above the valence band, in eV", "methods_and_checks": ["DFT, in supercells of 120 to 224 sites, with the screened hybrid HSE06, r²SCAN with 1/ε∞ of exact exchange (DD-r²SCAN), the middle-range hybrid HISS and plain r²SCAN. Each has its own band edges and its own curves, along the line between the two charges' minima. A small v is a vacancy. HSE06's levels passed their lab check, missing 55 measured ones, mostly in Si, Ge and GaN, by 0.13 eV on average (10% of the gap), while HISS's and r²SCAN's failed it. HSE06's differences within a host missed by 0.14 eV, nearly their own mean size, its only three in oxides were about 0.4 eV too shallow, and no gate oxide or silicon nitride was checked."], "members": [{"member": "(+1/0)", "note": "0 is never the stable charge. Its own record has further notes.", "HSE06": 4.56, "DD-r²SCAN": 4.95, "HISS": 5.23, "r²SCAN": 3.63}, {"member": "(0/-1)", "note": "0 is never the stable charge. Its own record has further notes.", "HSE06": 2.39, "DD-r²SCAN": 2.83, "HISS": 2.92, "r²SCAN": 1.64}], "agreement": {"margin": 0.03, "all methods": {"on_each_member's_sign": {"agree": 2, "disagree": 0}, "on_each_pair's_order": {"disagree": 0}}, "DD-r²SCAN against HSE06": {"on_each_member's_sign": {"agree": 2, "disagree": 0}, "on_each_pair's_order": {"disagree": 0}, "mean_difference": 0.415, "mean_absolute_difference_as_percent_of_the_mean_size": 11.9, "mean_absolute_difference_in_changes_between_members_as_percent_of_their_mean_size": 2.3}, "HISS against HSE06": {"on_each_member's_sign": {"agree": 2, "disagree": 0}, "on_each_pair's_order": {"disagree": 0}, "mean_difference": 0.6, "mean_absolute_difference_as_percent_of_the_mean_size": 17.3, "mean_absolute_difference_in_changes_between_members_as_percent_of_their_mean_size": 6.5}, "r²SCAN against HSE06": {"on_each_member's_sign": {"agree": 2, "disagree": 0}, "on_each_pair's_order": {"disagree": 0}, "mean_difference": -0.84, "mean_absolute_difference_as_percent_of_the_mean_size": 24.2, "mean_absolute_difference_in_changes_between_members_as_percent_of_their_mean_size": 8.3}}}, {"quantity": "the mean of the two charges' relaxation energies, in eV", "methods_and_checks": ["DFT, in supercells of 120 to 224 sites, with the screened hybrid HSE06, r²SCAN with 1/ε∞ of exact exchange (DD-r²SCAN), the middle-range hybrid HISS and plain r²SCAN. Each has its own band edges and its own curves, along the line between the two charges' minima. A small v is a vacancy. These missed their lab check: 20 in HSE06, mostly in GaN, were too large by 0.17 eV on average (53% of their mean), as an offset and not a factor, though changes within a host were good to 28%."], "members": [{"member": "(+1/0)", "note": "0 is never the stable charge. Its own record has further notes. HSE06's, DD-r²SCAN's, HISS's and r²SCAN's rest on an extended curve.", "HSE06": 2.63, "DD-r²SCAN": 2.84, "HISS": 2.99, "r²SCAN": 2.4}, {"member": "(0/-1)", "note": "0 is never the stable charge. Its own record has further notes. r²SCAN's rests on an extended curve.", "HSE06": 2.45, "DD-r²SCAN": 2.62, "HISS": 2.8, "r²SCAN": 2.19}], "agreement": {"margin": 0.03, "all methods": {"on_each_member's_sign": {"agree": 2, "disagree": 0}, "on_each_pair's_order": {"disagree": 0}}, "DD-r²SCAN against HSE06": {"on_each_member's_sign": {"agree": 2, "disagree": 0}, "on_each_pair's_order": {"disagree": 0}, "mean_difference": 0.19, "mean_absolute_difference_as_percent_of_the_mean_size": 7.5, "mean_absolute_difference_in_changes_between_members_as_percent_of_their_mean_size": 22.2}, "HISS against HSE06": {"on_each_member's_sign": {"agree": 2, "disagree": 0}, "on_each_pair's_order": {"disagree": 0}, "mean_difference": 0.355, "mean_absolute_difference_as_percent_of_the_mean_size": 14.0, "mean_absolute_difference_in_changes_between_members_as_percent_of_their_mean_size": 5.6}, "r²SCAN against HSE06": {"on_each_member's_sign": {"agree": 2, "disagree": 0}, "on_each_pair's_order": {"disagree": 0}, "mean_difference": -0.245, "mean_absolute_difference_as_percent_of_the_mean_size": 9.6, "mean_absolute_difference_in_changes_between_members_as_percent_of_their_mean_size": 16.7}}}, {"quantity": "the classical barrier to capturing an electron, in eV, where the level is in the gap and the curves give one under 2.5", "methods_and_checks": ["DFT, in supercells of 120 to 224 sites, with the screened hybrid HSE06, r²SCAN with 1/ε∞ of exact exchange (DD-r²SCAN), the middle-range hybrid HISS and plain r²SCAN. Each has its own band edges and its own curves, along the line between the two charges' minima. A small v is a vacancy. These missed their lab check: half of 16 in HSE06 were 0.12 to 2.3 eV where the measured activation energy is under 0.09, so a high one doesn't show that the real capture is slow."], "members": [{"member": "(+1/0)", "note": "0 is never the stable charge. Its own record has further notes. HSE06's, DD-r²SCAN's, HISS's and r²SCAN's rest on an extended curve."}, {"member": "(0/-1)", "note": "0 is never the stable charge. Its own record has further notes.", "r²SCAN": 0.04}]}, {"quantity": "the classical barrier to capturing a hole, in eV, where the level is in the gap and the curves give one under 2.5", "methods_and_checks": ["DFT, in supercells of 120 to 224 sites, with the screened hybrid HSE06, r²SCAN with 1/ε∞ of exact exchange (DD-r²SCAN), the middle-range hybrid HISS and plain r²SCAN. Each has its own band edges and its own curves, along the line between the two charges' minima. A small v is a vacancy. These missed their lab check: half of 16 in HSE06 were 0.12 to 2.3 eV where the measured activation energy is under 0.09, so a high one doesn't show that the real capture is slow."], "members": [{"member": "(+1/0)", "note": "0 is never the stable charge. Its own record has further notes."}, {"member": "(0/-1)", "note": "0 is never the stable charge. Its own record has further notes. HISS's and r²SCAN's rest on an extended curve.", "HSE06": 0.02, "HISS": 0.04, "r²SCAN": 0.01}]}]}